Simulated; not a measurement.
{"material": "amorphous Si₀.₆Ga₀.₄O₁.₈ on Si", "family": "amorphous insulators on silicon, germanium and other cubic channels", "design": {"channel": "Si", "host": "Si", "guest": "Ga", "share": 0.4, "nitrogen": 0}, "what": "one cell of amorphous Si₀.₆Ga₀.₄O₁.₈", "formula": "Ga16O72Si24", "method": "Quenched from the melt with the learned potential PET-MAD, which also gave the vibrations, and relaxed with its cell in r²SCAN (our DFT code). The gap with vibrations is from one snapshot, so its difference from the gap at rest is noisy. A gap is at Γ. It passes over one filled level for every 20 anions, and up to as many empty ones that are spread over fewer than ten atoms. The optical permittivity is from r²SCAN in VASP.", "check_against_measurements": {"summary": "This method failed its check, against internal photoemission from one group on 12 channels and photoemission from seven groups on silicon. Between channels, a change in the insulator's conduction edge over the channel's valence edge was 0.68 eV off (root mean square), where 0.5 was allowed and predicting no change gives 0.70. A change of insulator was 0.69 eV off for electrons, against 0.64, and 0.87 for holes, against 0.92. Without silica, both were about twice as far off as predicting no change. Against internal photoemission, the conduction edges of insulators other than silica lay 0.5 eV too low on silicon, on average, and 0.5 eV too high on germanium. Barriers for holes were 0.7 eV too high on average, and Al₂O₃'s and HfO₂'s on silicon 0.9 to 2.3 eV too high. Nine of the alloy channels weren't compared, SiGe among them. The channel's gap, which the barrier for electrons subtracts, is unchecked, as are the density, the permittivity and the bonds.", "properties": {}}, "caveats": ["By our own rule, a cell is partly crystallised if its cations' strongest Bragg peak is over half a perfect crystal's. Glassy ones have 0.15 to 0.4 of it, and some lie between.", "The hybrid's gaps of these glasses can miss those of real films by about 2 eV either way. Silica's is 9.9 eV against a measured 8.9 (Afanas'ev and Stesmans, 2000)."], "quench_ps": 14.1, "partly_crystallised": false, "density_g_cm3": 3.014, "optical_permittivity_zz": 2.42, "gap_ev": {"r2scan": 3.74, "hse06": 4.942, "dielectric_dependent_pbe0": 7.421, "dielectric_dependent_pbe0_with_vibrations": 7.961}, "cations": {"Ga": {"anions_around": 4.125, "median_bond_angstrom": 1.855}, "Si": {"anions_around": 4.0, "median_bond_angstrom": 1.617}}, "largest_force_left_ev_angstrom": 0.032, "structure_from_learned_potential": {"lattice_angstrom": [[11.777, 0.0, 0.0], [0.0, 11.777, 0.0], [0.0, 0.0, 11.777]], "sites_fractional": [["O", 0.5297, 0.6554, 0.875], ["O", 0.8977, 0.1397, 0.0833], ["O", 0.7411, 0.2706, 0.0014], ["Si", 0.9366, 0.6737, 0.2101], ["Ga", 0.1821, 0.09, 0.4735], ["O", 0.2642, 0.7461, 0.5642], ["O", 0.9779, 0.0068, 0.8689], ["Si", 0.2689, 0.437, 0.1612], ["Ga", 0.5023, 0.6234, 0.5398], ["O", 0.0426, 0.1645, 0.4544], ["Ga", 0.7241, 0.2206, 0.8569], ["O", 0.1774, 0.3362, 0.1192], ["O", 0.1446, 0.5962, 0.4289], ["Ga", 0.8482, 0.9803, 0.959], ["Ga", 0.2046, 0.2286, 0.232], ["Ga", 0.3355, 0.4023, 0.9167], ["Si", 0.7523, 0.9726, 0.2202], ["O", 0.6756, 0.2739, 0.2863], ["Si", 0.7502, 0.7592, 0.3705], ["O", 0.1865, 0.3763, 0.8751], ["O", 0.6746, 0.7212, 0.7132], ["O", 0.8772, 0.2744, 0.3891], ["Si", 0.3889, 0.789, 0.6083], ["Si", 0.2605, 0.8881, 0.3243], ["O", 0.0315, 0.5049, 0.7402], ["O", 0.3581, 0.9716, 0.987], ["O", 0.2097, 0.8963, 0.1971], ["Ga", 0.9238, 0.2302, 0.6754], ["O", 0.962, 0.327, 0.9826], ["O", 0.015, 0.963, 0.1272], ["O", 0.8816, 0.6537, 0.6586], ["O", 0.8726, 0.0422, 0.2839], ["O", 0.8595, 0.3438, 0.1796], ["O", 0.8371, 0.8732, 0.6905], ["O", 0.0474, 0.7465, 0.1755], ["Si", 0.6277, 0.1501, 0.3195], ["Si", 0.5172, 0.9646, 0.7412], ["O", 0.8949, 0.6142, 0.8807], ["O", 0.3997, 0.3183, 0.5004], ["O", 0.3459, 0.4696, 0.057], ["O", 0.9101, 0.8265, 0.948], ["Ga", 0.108, 0.2959, 0.9798], ["O", 0.1803, 0.9458, 0.4203], ["O", 0.9795, 0.3401, 0.5753], ["O", 0.384, 0.2731, 0.7191], ["O", 0.3314, 0.143, 0.1623], ["Si", 0.1039, 0.8579, 0.1205], ["Si", 0.2626, 0.6656, 0.4504], ["O", 0.6951, 0.1066, 0.4297], ["O", 0.1417, 0.8379, 0.9904], ["Si", 0.4615, 0.2096, 0.811], ["O", 0.7145, 0.7384, 0.9412], ["O", 0.6178, 0.5325, 0.5136], ["O", 0.1678, 0.1493, 0.9664], ["O", 0.3777, 0.964, 0.3124], ["Ga", 0.4084, 0.4198, 0.3894], ["Ga", 0.3201, 0.115, 0.0051], ["O", 0.1945, 0.5329, 0.2247], ["Ga", 0.848, 0.1153, 0.442], ["O", 0.3209, 0.3641, 0.268], ["O", 0.3658, 0.5686, 0.4591], ["Si", 0.9715, 0.0785, 0.1831], ["O", 0.4302, 0.6709, 0.6808], ["O", 0.8654, 0.0985, 0.5978], ["O", 0.0627, 0.2179, 0.7529], ["O", 0.4063, 0.9033, 0.6787], ["O", 0.2148, 0.3706, 0.6124], ["O", 0.6536, 0.0665, 0.2136], ["O", 0.1765, 0.9498, 0.8011], ["O", 0.5343, 0.4708, 0.3178], ["Si", 0.9707, 0.6227, 0.7622], ["Si", 0.3145, 0.2776, 0.5998], ["Si", 0.6422, 0.5296, 0.3768], ["Si", 0.7901, 0.7539, 0.6412], ["O", 0.7857, 0.9361, 0.0958], ["O", 0.0665, 0.1604, 0.2293], ["Ga", 0.2768, 0.8751, 0.9035], ["Si", 0.7913, 0.3437, 0.2967], ["O", 0.0568, 0.729, 0.7739], ["Ga", 0.117, 0.3814, 0.7283], ["O", 0.0804, 0.3847, 0.368], ["Ga", 0.7665, 0.0097, 0.6964], ["O", 0.3184, 0.7346, 0.8594], ["O", 0.6603, 0.6608, 0.3358], ["O", 0.8116, 0.2846, 0.7533], ["Ga", 0.0426, 0.857, 0.8539], ["Si", 0.3776, 0.098, 0.2883], ["O", 0.3736, 0.5087, 0.817], ["Si", 0.0991, 0.5186, 0.3243], ["O", 0.7573, 0.0584, 0.8515], ["O", 0.5652, 0.8736, 0.8341], ["O", 0.9818, 0.5552, 0.2655], ["O", 0.4803, 0.7736, 0.5071], ["O", 0.8729, 0.734, 0.3145], ["O", 0.7593, 0.7682, 0.5065], ["O", 0.2833, 0.7547, 0.3473], ["Si", 0.4058, 0.6395, 0.8194], ["O", 0.2697, 0.1572, 0.3564], ["O", 0.7141, 0.8782, 0.3109], ["O", 0.4575, 0.0731, 0.8015], ["Si", 0.6235, 0.748, 0.8398], ["Si", 0.0071, 0.2993, 0.4499], ["Ga", 0.1067, 0.0878, 0.8315], ["O", 0.2627, 0.149, 0.5871], ["O", 0.8579, 0.6589, 0.0985], ["O", 0.3908, 0.2433, 0.9321], ["Si", 0.8446, 0.7057, 0.9683], ["O", 0.4918, 0.1574, 0.3294], ["O", 0.617, 0.0031, 0.6574], ["O", 0.5837, 0.2606, 0.8148], ["O", 0.7622, 0.4656, 0.3487], ["Si", 0.862, 0.2758, 0.0587]]}, "structure_after_r2scan": {"lattice_angstrom": [[12.139, 0.018, -0.099], [0.018, 11.524, 0.116], [-0.099, 0.116, 11.588]], "sites_fractional": [["O", 0.5293, 0.6552, 0.8834], ["O", 0.8993, 0.148, 0.0832], ["O", 0.7517, 0.2882, 0.9953], ["Si", 0.9367, 0.6744, 0.2194], ["Ga", 0.1912, 0.0873, 0.4804], ["O", 0.2747, 0.7462, 0.5636], ["O", 0.9764, 0.0066, 0.8661], ["Si", 0.263, 0.4411, 0.1601], ["Ga", 0.5078, 0.6251, 0.5407], ["O", 0.0559, 0.1599, 0.4627], ["Ga", 0.7226, 0.2312, 0.8544], ["O", 0.1767, 0.3353, 0.1187], ["O", 0.157, 0.5891, 0.4331], ["Ga", 0.85, 0.9793, 0.9532], ["Ga", 0.1978, 0.2242, 0.234], ["Ga", 0.3311, 0.402, 0.9142], ["Si", 0.7504, 0.9746, 0.2132], ["O", 0.6841, 0.2737, 0.2781], ["Si", 0.7475, 0.7586, 0.3691], ["O", 0.1876, 0.3765, 0.8677], ["O", 0.6714, 0.7129, 0.7151], ["O", 0.883, 0.2659, 0.3855], ["Si", 0.3958, 0.7926, 0.6063], ["Si", 0.2636, 0.8884, 0.3237], ["O", 0.025, 0.4982, 0.7376], ["O", 0.3494, 0.9673, 0.9847], ["O", 0.2039, 0.9028, 0.1982], ["Ga", 0.9173, 0.2361, 0.6728], ["O", 0.9679, 0.3382, 0.9826], ["O", 0.0103, 0.9633, 0.124], ["O", 0.8742, 0.6504, 0.6604], ["O", 0.8677, 0.0413, 0.2812], ["O", 0.8635, 0.3552, 0.1796], ["O", 0.8253, 0.8721, 0.6967], ["O", 0.0447, 0.7484, 0.1863], ["Si", 0.6255, 0.1517, 0.3088], ["Si", 0.5212, 0.9675, 0.7428], ["O", 0.8964, 0.6054, 0.8845], ["O", 0.4, 0.3135, 0.5012], ["O", 0.3334, 0.4769, 0.0524], ["O", 0.908, 0.8221, 0.9469], ["Ga", 0.108, 0.3003, 0.9755], ["O", 0.1921, 0.9417, 0.4261], ["O", 0.9806, 0.3419, 0.5701], ["O", 0.3884, 0.2782, 0.7229], ["O", 0.3228, 0.145, 0.1605], ["Si", 0.1004, 0.8585, 0.1238], ["Si", 0.2707, 0.6624, 0.4507], ["O", 0.687, 0.1029, 0.4239], ["O", 0.1366, 0.8325, 0.9928], ["Si", 0.4641, 0.2138, 0.8187], ["O", 0.7182, 0.7278, 0.9431], ["O", 0.6216, 0.5338, 0.5197], ["O", 0.165, 0.1491, 0.9643], ["O", 0.3778, 0.9646, 0.3103], ["Ga", 0.4126, 0.4189, 0.3884], ["Ga", 0.3139, 0.1135, 0.003], ["O", 0.184, 0.5352, 0.2191], ["Ga", 0.834, 0.1122, 0.4388], ["O", 0.3209, 0.3723, 0.2687], ["O", 0.3744, 0.5674, 0.4601], ["Si", 0.9683, 0.0788, 0.1839], ["O", 0.4388, 0.6737, 0.6828], ["O", 0.86, 0.0993, 0.5944], ["O", 0.0533, 0.2204, 0.7524], ["O", 0.4122, 0.9077, 0.6789], ["O", 0.2172, 0.3689, 0.6093], ["O", 0.6533, 0.0694, 0.2014], ["O", 0.1688, 0.9465, 0.7984], ["O", 0.5406, 0.4631, 0.3232], ["Si", 0.9654, 0.6172, 0.7625], ["Si", 0.3176, 0.2766, 0.6028], ["Si", 0.6449, 0.5254, 0.3817], ["Si", 0.7828, 0.7511, 0.6441], ["O", 0.787, 0.9371, 0.0901], ["O", 0.0643, 0.155, 0.2352], ["Ga", 0.268, 0.87, 0.9026], ["Si", 0.7957, 0.3445, 0.2963], ["O", 0.0496, 0.7251, 0.7728], ["Ga", 0.115, 0.3787, 0.7184], ["O", 0.0856, 0.3771, 0.3656], ["Ga", 0.7608, 0.0143, 0.6952], ["O", 0.3204, 0.7322, 0.8585], ["O", 0.6626, 0.6576, 0.3323], ["O", 0.7986, 0.2875, 0.7364], ["Ga", 0.0379, 0.8534, 0.8546], ["Si", 0.3773, 0.1023, 0.2863], ["O", 0.3805, 0.5062, 0.8142], ["Si", 0.1023, 0.5164, 0.328], ["O", 0.7594, 0.0653, 0.8501], ["O", 0.5732, 0.8732, 0.8356], ["O", 0.9822, 0.5564, 0.2832], ["O", 0.4832, 0.7785, 0.5041], ["O", 0.8692, 0.7374, 0.3185], ["O", 0.7525, 0.7697, 0.5072], ["O", 0.2865, 0.751, 0.342], ["Si", 0.4102, 0.6396, 0.8215], ["O", 0.2744, 0.1595, 0.3594], ["O", 0.7105, 0.8793, 0.3057], ["O", 0.4657, 0.0748, 0.8087], ["Si", 0.6251, 0.7426, 0.8434], ["Si", 0.0121, 0.2912, 0.4482], ["Ga", 0.1024, 0.087, 0.8297], ["O", 0.2693, 0.1442, 0.5981], ["O", 0.8629, 0.6535, 0.1043], ["O", 0.3885, 0.2432, 0.9366], ["Si", 0.846, 0.6984, 0.9705], ["O", 0.4931, 0.1625, 0.3148], ["O", 0.615, 0.0105, 0.6563], ["O", 0.581, 0.269, 0.8307], ["O", 0.7632, 0.4615, 0.359], ["Si", 0.8684, 0.2877, 0.0566]]}, "run_times": ["r²SCAN and HSE06 on the channel's crystal in our DFT code (8 atoms): 26 s on 16 vCPUs (Intel Xeon).", "melt, quench and vibrations of the glass with PET-MAD, 6 runs (112 atoms): 2,393 to 4,398 s each on 4 vCPUs (AMD EPYC).", "r²SCAN relaxation of the glass in our DFT code, 6 runs (112 atoms): 117 to 2,294 s each on 16 vCPUs (AMD EPYC, Intel Xeon).", "levels of the glass in our DFT code, once with HSE06 and twice with dielectric-dependent PBE0, 6 runs (112 atoms): 257 to 358 s each on 16 vCPUs (AMD EPYC).", "melt and quench of the insulator on the channel with PET-MAD, 10 runs (230 atoms): 650 to 1,259 s each on 16 vCPUs (AMD EPYC, Intel Xeon).", "r²SCAN relaxation of the stack in our DFT code, 10 runs (230 atoms): 175 to 527 s each on 16 vCPUs (AMD EPYC, Intel Xeon)."]}